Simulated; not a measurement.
{"formula": "MnBr2·2H2O", "space_group": "C2/m", "property": "band gap and magnetic moments under pressure", "method": {"name": "r²SCAN+U+rVV10 (U = 1.7 eV on Mn), from cells of slightly less and more volume with the shape and atoms relaxed, at 0 K", "program": "dft", "known_error": "In our tests of r²SCAN on nine mostly stiff crystals without moments, the gap's dE/d ln V was on average 1.0 eV from the measured one and its dE/dP 7 meV per GPa, though a soft crystal's error per GPa can be many times that, and those tests say nothing of a magnet's slopes."}, "notes": ["Its molecules, chains or layers are only weakly bound to one another, so the modulus, and any slope per GPa, is rough.", "The remaining notes are on the crystal's structure and ground state.", "In our tests on oxides of divalent Mn or Ni, the gap in r²SCAN with a U was mostly too narrow, by up to 1.8 eV.", "r²SCAN+U+rVV10 can choose the wrong magnetic order, or give one to a crystal that really has none."], "caution": "Some of these results are doubtful; see the notes after them.", "values": {"gap_slope_with_pressure_meV_per_GPa": 80.4, "gap_slope_with_log_volume_eV": -1.62, "least_direct_gap_slope_with_log_volume_eV": -1.72, "log_moment_slope_with_log_volume": 0.03, "hydrostatic_bulk_modulus_GPa": 20.2}, "structure": {"cell": {"a": 7.644, "b": 8.841, "c": 3.861, "beta": 97.43}, "sites": [["Mn", "2a", 0, 0, 0], ["O", "4g", 0, 0.2399, 0], ["H", "8j", 0.0784, 0.3053, 0.1524], ["Br", "4i", 0.2505, 0, 0.5514]], "relaxed_in": "r²SCAN+U+rVV10 (U = 1.7 eV on Mn)", "starting_structure": "a calculated one from the Materials Project"}, "ground_state": {"method": "r²SCAN+U+rVV10", "program": "dft", "energy_above_hull_meV_per_atom": 0, "band_gap_eV": 4.13, "magnetic_order": "antiferromagnetic"}, "notes_on_the_results": {"notes": ["With 2% less and more volume (steps of 0.02 in ln V), and the shape and atoms relaxed, in the same magnetic order, the pressure changes by +0.43 and −0.38 GPa, which is a bulk modulus of 20.2 GPa. Each 1% of volume changes a by 0.42%, b by 0.41% and c by 0.26%, and the angles too.", "The r²SCAN+U+rVV10 gap changes by +31 meV when squeezed and by −34 meV when stretched, so dE/d ln V is −1.62 eV and dE/dP is 80.4 meV per GPa.", "The least direct gap changes by +32 meV when squeezed and by −37 meV when stretched, so its dE/d ln V is −1.72 eV and its dE/dP is 85.1 meV per GPa.", "The integral of the spin density's size, which is 0.55 μB per atom, changes by −0.05% when squeezed and by +0.05% when stretched, so d ln m/d ln V is 0.03.", "Its elastic constants didn't settle whether the structure is mechanically stable, and these results are for it with its symmetry kept."]}, "run_times": {"this_property": ["r²SCAN+U+rVV10 relaxation in a fixed cell, 9 runs (36 atoms, 75 k-points, spin-polarised): from 19 s (1 step) to 42 s (5 steps) on 16 vCPUs (AMD EPYC), summing to 5.3 min.", "r²SCAN+U+rVV10 single point with band energies, 3 runs (36 atoms, 75 k-points, spin-polarised): from 25 s (bands at 52 k-points) to 30 s (bands at 35 k-points) on 16 vCPUs (AMD EPYC), summing to 84 s.", "Together these used 1.8 vCPU-hours."]}}